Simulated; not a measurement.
{"material": "amorphous SiO₂/largely crystalline HfO₂ with an oxide layer of Ti, at 3.6×10¹⁴ cations/cm²", "family": "thinner and thicker dipole layers between amorphous silica and largely crystalline hafnia", "design": {"dopant": "Ti", "codopant": null, "share": 50, "cations": 4}, "added_cations_1e14_per_cm2": {"Ti": 3.63}, "method": "Learned potentials made this structure. NEP89 quenched the two films, and PET-MAD relaxed them, and then, with every mass set to 25 u, melted the middle of the stack at 5000 K, held it at 3200 K for 4.5 ps, cooled it to 1400 K in 9 ps and then to 100 K, and relaxed it. r²SCAN at 500 eV (PAW, Γ point, dipole correction) then relaxed it for up to 12 steps, towards 0.12 eV/Å. Atoms tagged 0 stayed where the potentials put them, and those tagged 2 moved as one body. The undoped stacks' and crystalline oxides' values were calculated beforehand in the DFT code, with the same PAW files. A threshold shift is the vacuum step of a blank, which is the same stack with a layer of HfO₂, less this stack's. The blank's layer has as many cations as this one. What HSE06 adds to the blank is taken from a blank with eight. No cell was tested for whether bonds still join the silica to the hafnia.", "check_against_measurements": "At this dose the method failed its check. With La, Al and Y, mean shifts from the blank were 0.165 V off, where predicting no shift gives 0.166, though the three came out in the measured order. From the stack with no layer, which wasn't the check's zero, they were 0.05 V off. The measured values were interpolated or scaled from other doses, and the other elements and quantities are unchecked at this one. Measured with Ti alone, in other stacks: about +0.25 V for 1 nm of its oxide (Maeng et al., Applied Physics Letters 96, 082905, 2010).", "limits": "There is no silicon channel, gate metal or fixed charge, and the layer was put at the interface by hand. The potentials have no explicit long-range electrostatics. PET-MAD's energies favour large dipoles more than r²SCAN's do, so it probably exaggerates differences between layers. The slab's free faces can set its gap. The melt's height is fixed by an assumed volume for each oxide, which the added thickness mostly repeats.", "note": "This is one small glass. Its step scatters from glass to glass by 0.6 to 1.2 V, depending on the layer, so only the mean of many is a prediction. A state's shares are as the DFT code divides it among the atoms, and another division would give other shares.", "zero_of_the_shifts": "The blank only adds HfO₂ to HfO₂, which should shift nothing, yet its vacuum step lies 0.21 ± 0.05 V from that of the stack with no layer, for an unknown cause. So the zero of these shifts is unsure by about that much, and those from the blank were mostly more negative than the measured ones. This layer's mean shift is negative from the blank and positive from the stack with no layer, so the calculation doesn't show which way it moves a threshold.", "threshold_shift_of_all_cells_V": {"mean": -0.083, "standard_error": 0.065, "cells": 126, "mean_from_the_stack_with_no_layer": 0.122}, "r2SCAN": {"vacuum_step_hafnia_less_silica_eV": -0.765, "slab_gap_eV": 3.155, "highest_filled_state_shares": {"O": 0.95, "Si": 0.0, "Hf": 0.05, "Ti": 0.0}, "lowest_empty_state_shares": {"O": 0.24, "Si": 0.02, "Hf": 0.01, "Ti": 0.73}, "threshold_shift_V": -0.616, "largest_force_left_eV_per_angstrom": 0.096, "dopants": {"Ti": {"effective_coordination_number": 3.89, "oxygen_bond_angstrom": 1.817, "share_of_its_oxygens_on_Si": 0.47, "share_of_its_oxygens_on_Hf": 0.53}}, "Si_O_Si_bridges": 40, "oxygens_on_one_Si": 16, "O_O_bonds": 0}, "structure_from_the_learned_potentials": {"cell_angstrom": [10.5, 10.5, 28.0], "elements": "O O Si O O O O O O O Si O O O Si Si O O Si Si O O Si Si O O Si O Si Si O Si Si Si Si Si O Si Si O Si O Si O O O O O Si O O O O O O Si O O O O O O O Si O O Si O O O O O Hf O O Hf O O O O O Hf Hf Hf O Hf O O O O Hf O O O Hf O O Hf Hf O O O O O O O Hf O O O Hf Hf Hf O O O O O O O O Hf O O O Hf Hf Hf O Hf O Hf O O Hf O O O O Hf Hf Hf O O O Ti O Ti O O O Ti O Ti O O", "tags": "010111010010110100001001011111000111000000000101000011110111110111111000211212212211112222212211112211211212211121122121221121121222211211221221111111111111", "positions_angstrom": [[8.918, 8.432, 8.465], [3.468, 1.569, 11.321], [9.775, 1.052, 7.232], [7.976, 10.066, 10.239], [9.998, 8.28, 10.771], [5.65, 0.22, 11.126], [4.837, 8.443, 8.063], [0.926, 0.103, 14.921], [6.283, 1.078, 8.679], [0.777, 1.049, 6.644], [5.675, 7.943, 14.175], [5.702, 6.305, 5.635], [0.953, 0.912, 11.463], [5.057, 6.811, 10.135], [7.134, 6.383, 6.507], [2.114, 1.878, 12.166], [3.78, 4.45, 5.38], [2.109, 9.531, 5.519], [1.842, 8.138, 6.361], [5.511, 2.351, 8.033], [4.94, 9.134, 14.997], [2.535, 3.349, 7.334], [4.111, 5.93, 6.031], [8.596, 3.316, 10.459], [6.579, 3.515, 7.811], [1.548, 3.28, 15.366], [0.397, 1.553, 10.047], [1.705, 3.451, 12.08], [0.084, 7.168, 11.792], [8.585, 8.583, 10.023], [4.159, 5.885, 7.655], [8.142, 3.76, 7.533], [2.794, 3.078, 8.903], [0.94, 7.44, 14.422], [2.014, 4.819, 11.257], [10.326, 0.637, 15.931], [8.94, 2.442, 6.932], [2.239, 0.499, 6.217], [9.228, 8.556, 6.875], [8.087, 7.658, 6.105], [5.133, 6.892, 8.498], [8.111, 5.044, 6.508], [3.501, 2.99, 6.069], [4.367, 2.756, 9.102], [4.866, 2.257, 6.559], [9.484, 9.849, 16.557], [2.849, 6.98, 5.712], [6.217, 5.73, 12.318], [3.508, 9.333, 8.393], [3.264, 0.193, 7.499], [6.653, 6.576, 8.049], [2.259, 8.384, 7.93], [7.496, 7.525, 10.636], [3.232, 5.529, 12.077], [8.972, 7.948, 18.42], [4.039, 0.036, 11.292], [0.204, 7.961, 6.417], [2.468, 4.41, 9.766], [7.511, 2.128, 10.638], [5.708, 8.167, 12.522], [3.517, 9.846, 12.652], [0.996, 5.844, 14.652], [8.663, 4.085, 9.044], [6.846, 0.725, 10.174], [3.514, 9.73, 9.958], [10.086, 2.792, 10.646], [6.11, 7.12, 11.346], [1.754, 1.931, 9.282], [9.358, 1.925, 15.576], [9.102, 10.183, 6.622], [2.8, 1.732, 5.287], [9.939, 0.973, 8.851], [10.339, 7.998, 22.287], [4.708, 0.545, 18.646], [6.603, 1.044, 16.355], [6.838, 2.75, 22.289], [1.558, 10.372, 19.18], [1.592, 4.043, 22.661], [3.339, 1.275, 20.9], [4.726, 8.257, 18.047], [10.337, 9.249, 20.703], [3.339, 2.748, 22.287], [10.288, 6.144, 18.381], [3.139, 4.365, 18.486], [3.497, 2.863, 17.162], [10.439, 4.433, 15.55], [8.589, 1.604, 22.713], [3.339, 6.526, 20.901], [6.84, 6.525, 20.901], [8.587, 9.293, 22.661], [8.589, 5.412, 21.188], [8.614, 5.34, 19.169], [10.34, 6.527, 20.897], [1.588, 1.602, 22.711], [10.287, 9.578, 18.494], [4.058, 1.041, 15.498], [0.788, 5.87, 11.108], [10.257, 2.446, 18.834], [3.339, 7.999, 22.288], [5.088, 1.602, 22.713], [9.293, 6.644, 12.638], [1.778, 2.638, 19.048], [10.338, 1.276, 20.901], [5.047, 4.956, 19.049], [1.131, 7.812, 12.836], [5.089, 6.852, 22.713], [5.228, 10.186, 16.837], [6.838, 9.248, 20.705], [10.338, 4.0, 20.707], [6.722, 3.844, 16.486], [6.915, 4.553, 18.344], [8.565, 7.921, 16.159], [6.84, 7.998, 22.288], [1.536, 5.433, 19.158], [10.038, 8.066, 14.87], [5.085, 4.043, 22.662], [8.585, 4.045, 22.663], [8.208, 2.792, 18.257], [6.839, 1.276, 20.901], [9.548, 6.149, 16.522], [8.591, 6.852, 22.713], [5.089, 0.162, 21.188], [10.45, 4.075, 17.577], [3.121, 5.818, 17.122], [3.338, 3.999, 20.703], [2.881, 10.153, 14.551], [6.614, 7.966, 18.675], [1.588, 0.163, 21.186], [6.903, 6.424, 17.577], [5.088, 5.413, 21.189], [5.088, 9.293, 22.661], [8.587, 0.164, 21.188], [6.838, 3.998, 20.705], [4.315, 3.826, 14.223], [2.887, 7.757, 17.147], [1.587, 9.293, 22.659], [1.065, 7.843, 17.966], [9.04, 0.469, 19.115], [3.339, 9.247, 20.704], [10.339, 2.749, 22.289], [2.827, 1.064, 18.18], [1.588, 5.413, 21.189], [1.588, 6.852, 22.713], [6.985, 9.113, 17.158], [8.767, 4.443, 14.389], [3.233, 2.727, 15.227], [7.178, 7.572, 14.684], [8.127, 5.388, 13.041], [2.513, 1.59, 13.695], [0.538, 1.128, 17.353], [2.251, 8.114, 15.169], [7.714, 2.356, 16.511], [4.694, 6.645, 14.421], [4.537, 5.295, 13.275], [8.328, 4.341, 11.647], [3.011, 9.894, 16.873]]}, "structure_after_r2SCAN": {"cell_angstrom": [10.5, 10.5, 28.0], "elements": "O O Si O O O O O O O Si O O O Si Si O O Si Si O O Si Si O O Si O Si Si O Si Si Si Si Si O Si Si O Si O Si O O O O O Si O O O O O O Si O O O O O O O Si O O Si O O O O O Hf O O Hf O O O O O Hf Hf Hf O Hf O O O O Hf O O O Hf O O Hf Hf O O O O O O O Hf O O O Hf Hf Hf O O O O O O O O Hf O O O Hf Hf Hf O Hf O Hf O O Hf O O O O Hf Hf Hf O O O Ti O Ti O O O Ti O Ti O O", "tags": "010111010010110100001001011111000111000000000101000011110111110111111000211212212211112222212211112211211212211121122121221121121222211211221221111111111111", "positions_angstrom": [[8.918, 8.432, 8.465], [3.453, 1.573, 11.302], [9.775, 1.052, 7.232], [7.956, 10.058, 10.233], [9.968, 8.272, 10.767], [5.635, 0.235, 11.125], [4.837, 8.443, 8.063], [0.881, 0.146, 14.887], [6.283, 1.078, 8.679], [0.777, 1.049, 6.644], [5.618, 7.97, 14.145], [5.702, 6.305, 5.635], [0.94, 0.914, 11.448], [5.039, 6.807, 10.124], [7.134, 6.383, 6.507], [2.099, 1.887, 12.142], [3.78, 4.45, 5.38], [2.109, 9.531, 5.519], [1.842, 8.138, 6.361], [5.511, 2.351, 8.033], [4.896, 9.169, 14.962], [2.535, 3.349, 7.334], [4.111, 5.93, 6.031], [8.59, 3.314, 10.46], [6.579, 3.515, 7.811], [1.493, 3.322, 15.285], [0.391, 1.562, 10.04], [1.703, 3.461, 12.045], [0.051, 7.153, 11.777], [8.564, 8.577, 10.019], [4.159, 5.885, 7.655], [8.142, 3.76, 7.533], [2.794, 3.078, 8.903], [0.89, 7.468, 14.39], [1.992, 4.833, 11.226], [10.269, 0.689, 15.876], [8.94, 2.442, 6.932], [2.239, 0.499, 6.217], [9.228, 8.556, 6.875], [8.087, 7.658, 6.105], [5.133, 6.892, 8.498], [8.111, 5.044, 6.508], [3.501, 2.99, 6.069], [4.367, 2.756, 9.102], [4.866, 2.257, 6.559], [9.411, 9.907, 16.493], [2.849, 6.98, 5.712], [6.173, 5.738, 12.299], [3.508, 9.333, 8.393], [3.264, 0.193, 7.499], [6.653, 6.576, 8.049], [2.259, 8.384, 7.93], [7.468, 7.526, 10.626], [3.203, 5.574, 12.028], [8.891, 7.986, 18.352], [4.023, 0.041, 11.286], [0.204, 7.961, 6.417], [2.457, 4.421, 9.74], [7.52, 2.116, 10.634], [5.656, 8.178, 12.493], [3.488, 9.853, 12.636], [0.926, 5.871, 14.607], [8.663, 4.085, 9.044], [6.837, 0.724, 10.175], [3.509, 9.729, 9.952], [10.085, 2.804, 10.645], [6.08, 7.124, 11.336], [1.747, 1.937, 9.274], [9.326, 1.988, 15.503], [9.102, 10.183, 6.622], [2.8, 1.732, 5.287], [9.939, 0.973, 8.851], [10.243, 8.006, 22.23], [4.645, 0.592, 18.593], [6.572, 1.077, 16.276], [6.743, 2.758, 22.232], [1.472, 10.414, 19.121], [1.496, 4.051, 22.604], [3.243, 1.283, 20.842], [4.657, 8.296, 18.017], [10.242, 9.257, 20.646], [3.243, 2.757, 22.23], [10.203, 6.181, 18.331], [3.044, 4.405, 18.43], [3.4, 2.897, 17.116], [10.376, 4.46, 15.507], [8.493, 1.612, 22.656], [3.243, 6.534, 20.844], [6.744, 6.533, 20.844], [8.492, 9.301, 22.604], [8.494, 5.421, 21.131], [8.536, 5.356, 19.11], [10.244, 6.535, 20.84], [1.492, 1.61, 22.654], [10.205, 9.617, 18.438], [4.021, 1.081, 15.463], [0.742, 5.856, 11.082], [10.185, 2.492, 18.789], [3.243, 8.007, 22.231], [4.993, 1.611, 22.656], [9.265, 6.623, 12.63], [1.693, 2.673, 19.006], [10.243, 1.284, 20.843], [4.95, 4.962, 18.99], [1.102, 7.814, 12.803], [4.994, 6.861, 22.656], [5.192, 10.237, 16.796], [6.742, 9.256, 20.647], [10.242, 4.008, 20.65], [6.599, 3.88, 16.434], [6.821, 4.579, 18.28], [8.512, 7.972, 16.096], [6.744, 8.006, 22.231], [1.442, 5.461, 19.11], [9.988, 8.111, 14.813], [4.989, 4.052, 22.604], [8.49, 4.053, 22.606], [8.154, 2.834, 18.143], [6.743, 1.284, 20.844], [9.487, 6.194, 16.465], [8.496, 6.86, 22.656], [4.993, 0.17, 21.131], [10.404, 4.118, 17.518], [3.017, 5.87, 17.081], [3.243, 4.007, 20.646], [2.837, 10.186, 14.529], [6.545, 7.995, 18.629], [1.492, 0.171, 21.129], [6.82, 6.445, 17.544], [4.993, 5.421, 21.132], [4.992, 9.301, 22.604], [8.492, 0.172, 21.131], [6.743, 4.006, 20.648], [4.29, 3.838, 14.166], [2.813, 7.808, 17.129], [1.491, 9.301, 22.602], [0.995, 7.891, 17.949], [8.942, 0.491, 19.061], [3.243, 9.255, 20.647], [10.243, 2.757, 22.232], [2.756, 1.097, 18.139], [1.492, 5.421, 21.132], [1.492, 6.861, 22.656], [6.916, 9.134, 17.104], [8.661, 4.46, 14.396], [3.179, 2.762, 15.187], [7.124, 7.606, 14.638], [8.067, 5.393, 13.028], [2.486, 1.607, 13.667], [0.465, 1.176, 17.302], [2.189, 8.148, 15.146], [7.648, 2.422, 16.403], [4.649, 6.668, 14.407], [4.484, 5.324, 13.254], [8.275, 4.332, 11.64], [2.966, 9.94, 16.82]]}, "run_times": ["melt and quench of 2 cells with the learned potential PET-MAD, 64 runs (156 atoms): 2,020 to 5,730 s each on 4 vCPUs (AMD EPYC, Intel Xeon).", "r²SCAN relaxation, 128 runs (156 atoms): 102 to 724 s each on 16 vCPUs (AMD EPYC, Intel Xeon).", "HSE06 single point, 4 runs (156 atoms): 364 to 575 s each on 16 vCPUs (AMD EPYC)."]}